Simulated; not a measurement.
{"formula": "La2Ag4ZnGa3", "space_group": "P-4m2", "property": "relaxed structure and formation energy", "method": {"name": "r²SCAN", "program": "dft", "known_error": "On alloys and other crystals with few anions or none in our tests, it missed measured formation enthalpies by 0.05 eV per atom and volumes by 1.5% on average. Its competing phases and elements may have used any of our builds. Put on one zero, their energies agreed within 0.13 meV per atom in nine of ten, but about one magnetic run in fifty ended in another state."}, "notes": ["A learned potential took the relaxation's first steps, and DFT finished it. No distortion of lower symmetry was looked for, except any that an order of spins or orbitals brings, so the crystal may be unstable against one.", "The hull is built from a list of measured and predicted phases of these elements, in the same method. Most of those were relaxed by a learned potential and then loosely by DFT, which in a few left the potential's cell as it was.", "In our tests the cohesive energies of 22 transition metals missed by 0.4 eV per atom on average, and a compound carries its elements' errors in proportion.", "The states at the Fermi level are averaged over about 0.1 eV.", "A label such as Ag1 counts that element's sites, in the structure's order.", "The formation energy is relative to double hcp La, fcc Ag, hcp Zn and α-Ga.", "Our list of phases has no other structure of this formula, so none was compared."], "structure": {"cell": {"a": 4.479, "c": 10.518}, "sites": [["La", "2g", 0, 0.5, 0.2505], ["Ag", "1a", 0, 0, 0], ["Ag", "1b", 0.5, 0.5, 0], ["Ag", "2g", 0, 0.5, 0.6263], ["Zn", "1c", 0.5, 0.5, 0.5], ["Ga", "1d", 0, 0, 0.5], ["Ga", "2g", 0, 0.5, 0.8668]], "relaxed_in": "r²SCAN", "before_relaxation": {"source": "a calculated one from the Alexandria database", "space_group": "P-4m2", "cell": {"a": 4.496, "c": 10.664}, "sites": [["La", "2g", 0, 0.5, 0.2515], ["Ag", "1a", 0, 0, 0], ["Ag", "1b", 0.5, 0.5, 0], ["Ag", "2g", 0, 0.5, 0.6283], ["Zn", "1c", 0.5, 0.5, 0.5], ["Ga", "1d", 0, 0, 0.5], ["Ga", "2g", 0, 0.5, 0.8662]]}}, "values": {"formation_energy_eV_per_atom": -0.383, "energy_above_hull_meV_per_atom": 69, "cohesive_energy_eV_per_atom": 3.32, "band_gap_eV": 0.0, "states_at_fermi_level_per_eV_per_atom": 0.64, "unenhanced_sommerfeld_coefficient_mJ_per_K2_per_mol_of_atoms": 1.51, "density_g_per_cm3": 7.74, "volume_Å3_per_atom": 21.11, "magnetic_order": "none", "dimensions_of_bonding": 3, "is_polar": false, "nearest_neighbours_Å": {"Ag–Ga": 2.53, "Ag–Zn": 2.6, "La–Ga": 3.4}, "neighbours": {"La": "6 Ga (4 at 3.40 and 2 at 3.45 Å), 8 Ag (4 at 3.42 and 4 at 3.46 Å) and 2 Zn at 3.45 Å", "Ag1 and Ag2": "4 Ga at 2.64 Å, 4 Ag at 3.17 Å and 4 La at 3.46 Å [distorted cuboctahedron]", "Ag3": "3 Ga (1 at 2.53 and 2 at 2.60 Å), 2 Zn at 2.60 Å and 4 La at 3.42 Å", "Zn": "4 Ag at 2.60 Å, 4 Ga at 3.17 Å and 4 La at 3.45 Å", "Ga1": "4 Ag at 2.60 Å, 4 Zn at 3.17 Å and 4 La at 3.45 Å", "Ga2": "5 Ag (1 at 2.53 and 4 at 2.64 Å) and 4 La at 3.40 Å"}, "lowest_mixture_of_other_formulas": [{"formula": "LaGa2", "space_group": "P6/mmm", "share_of_atoms": 0.3, "formation_energy_eV_per_atom": -0.819, "structure_is_from": "the Materials Project"}, {"formula": "LaZn2Ga2", "space_group": "I4/mmm", "share_of_atoms": 0.25, "formation_energy_eV_per_atom": -0.59, "structure_is_from": "Alexandria"}, {"formula": "La14Ag51", "space_group": "P-6", "share_of_atoms": 0.232, "formation_energy_eV_per_atom": -0.253, "structure_is_from": "the Materials Project"}, {"formula": "Ag", "share_of_atoms": 0.218}], "energy_above_that_mixture_meV_per_atom": 69}, "notes_on_the_results": {"notes": ["No lower state came from starting with parallel or opposed spins."]}, "run_times": {"relaxation_and_ground_state": ["The learned potential PET-MAD, first guess at the structure, which DFT may not use (10 atoms): 12 s on 4 vCPUs (AMD EPYC).", "r²SCAN single point, 9 runs: from 11 s (10 atoms, 144 k-points, light settings) to 46 s (20 atoms, 72 k-points, spin-polarised, light settings) on 4 vCPUs (AMD EPYC), summing to 3.8 min.", "r²SCAN single point, 2 runs (20 atoms, 72 k-points, spin-polarised, light settings): 15 to 24 s each on 16 vCPUs (AMD EPYC).", "r²SCAN relaxation, 2 runs (10 atoms): 15 s (196 k-points, 7 steps) and 15 s (432 k-points, 5 steps) on 16 vCPUs (AMD EPYC).", "r²SCAN single point with band energies (10 atoms, 216 k-points, bands at 121 k-points): 12 s on 16 vCPUs (AMD EPYC).", "Together these used 38 vCPU-minutes."]}}